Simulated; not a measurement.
{"formula": "Sr2Au3Al6", "space_group": "P-62m", "property": "orbital make-up of the electronic states", "method": {"name": "r²SCAN, with Löwdin's projections of the states", "program": "our DFT code", "known_error": "In our tests on 61 crystals, our DFT code and VASP agreed within 0.05 eV on a centre and 1 point on a share nine times in ten, but another choice of orbitals often changes a share by 10 to 60% of itself, and typically moves a centre by 0.1 eV, or by 0.3 for an early metal's d and 0.7 for a metal's p."}, "notes": ["Our DFT code projects the states on free atoms' orbitals, made orthogonal by Löwdin's method, and our own script averages over energy, so counts and shares are approximate.", "A shell's centre is the mean energy of the middle 80% of its filled states, over all its element's atoms, and its marks are the means around their 10% and 90% points. Its count includes its share of the bonds, so a formally empty shell has one too.", "Energies are from the Fermi level, and states are counted down to −12 eV, or −17 for Al 3p. A shell may have gaps between its marks, so its centre is a mean and needn't be a level. Weight in a distant band can pull a mark far out, and the centre too.", "Densities of states are of both spins, and are converged to about 5%, except beside narrow peaks and in dips. Those at the Fermi level are averaged over about 0.1 eV, so beside a steep edge they take in its tail.", "The rest of the states lies in shells that aren't named, such as most elements' outer s, or in no orbital, as between the atoms. Most metals' empty p shells aren't projected on, so their neighbours' counts and shares take in part of that weight.", "The empty d shell of Sr is projected on for the shares, and not for the counts.", "The d shell of Sr is wide enough to take in part of the neighbours' states, so its weight at the Fermi level can be too high.", "These states are calculated without spin–orbit coupling, which would split Au 5d."], "structure": {"cell": {"a": 7.98, "c": 4.258}, "sites": [["Sr", "2c", "1/3", "2/3", 0], ["Au", "3g", 0.3687, 0, 0.5], ["Al", "3f", 0.1902, 0, 0], ["Al", "3g", 0.7013, 0, 0.5]], "relaxed_in": "r²SCAN", "starting_structure": "a calculated one from the Alexandria database"}, "values": {"filled_shells": {"Au 5d": {"electrons_per_atom": 9.6, "centre_eV": -5.38, "lower_mark_eV": -6.2, "upper_mark_eV": -4.2}, "Al 3p": {"electrons_per_atom": 2.4, "centre_eV": -3.01, "lower_mark_eV": -7.0, "upper_mark_eV": -0.4}}, "states_at_the_fermi_level_per_eV_per_atom": 0.34, "mean_states_per_eV_per_atom_in_ranges_from_the_fermi_level": {"−1.5 to 0 eV": 0.47, "−0.3 to 0 eV": 0.45, "0 to 0.3 eV": 0.34, "0 to 1.5 eV": 0.3}, "shares_at_the_fermi_level_percent": {"Al 3p": 59, "Sr 4d": 18, "Au 5d": 6, "the rest": 17}, "states_at_the_fermi_level_per_eV_per_atom_of_its_element": {"Sr 4d": 0.34, "Au 5d": 0.071, "Al 3p": 0.37}}, "ground_state": {"method": "r²SCAN", "program": "our DFT code", "energy_above_hull_meV_per_atom": 32, "magnetic_order": "none"}, "notes_on_the_results": {"notes": ["Within 1.5 eV of the Fermi level the density of states, per eV and atom and averaged over about 0.1 eV, is highest (0.52) at −0.65 eV. It stays above half of that from −2.53 to +1.08 eV, which reaches beyond those 1.5 eV. Within 1.5 eV of the Fermi level it is lowest (0.19) at the upper end of that range."]}, "run_times": {"this_property": ["Our DFT code, r²SCAN single point with density of states, 2 runs (11 atoms, 200 k-points, 1,600-point k-mesh for the density of states): 20 to 24 s each on 16 vCPUs (AMD EPYC).", "Of these, the runs added for the analysis of the shells (methods run: r²SCAN) used 6.4 vCPU-minutes.", "Of these, the runs added for the analysis of the Fermi level (methods run: r²SCAN) used 5.3 vCPU-minutes.", "A calculation may also rest on runs that weren't added for it."]}}